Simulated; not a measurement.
{"step": "SiBr4* → SiBr3* + Br*", "face": "C54-TiSi₂(111)", "about": "Part of a network of reactions for the thermal atomic layer deposition of TiSi2 on itself. The slab was cut from the crystal at rev-vdW-DF2's lattice (a = 4.805, b = 8.267, c = 8.541 Å), and is 6.9 Å thick, with its lowest 42% of atoms held and Si outermost. In rev-vdW-DF2 it had the lowest surface energy of 26 endings of 9 low-index faces that aren't polar, each in its smallest cell, at chemical potentials midway between those of the film's equilibria with its two neighbouring solids. In rev-vdW-DF2's tests of this slab with Cl, CO and an adatom, a finer k-mesh than the energies' moved an energy of adsorption by up to 0.01 eV (1.1%), a wider cell (where the site was the same) by 0.006 eV (0.5%), and more held layers by 0.04 eV (3.5%), where the percentages are of those energies' mean size. The film is taken to be this form of the crystal, though it may grow in another, or be amorphous.", "method": "Plane-wave PAW DFT in our DFT code. rev-vdW-DF2 made the structures and vibrations, from starts that learned potentials proposed, and r²SCAN+rVV10, optB88-vdW and RPBE are single points on those structures. optB88-vdW is close kin to rev-vdW-DF2, so their agreement shows little, and RPBE has no dispersion, so it binds large fragments too weakly. A star marks what is adsorbed. Each fragment is alone in its cell on a clean face, where a film that grows is crowded and rough. Energies are electronic, with no zero-point energy unless they say so. The slab is Ti24Si48, with its lowest 30 atoms held, in a cell of 1.36 nm² by 25 Å, with a dipole correction. Its k-mesh is 2×2 shifted for structures and 3×3 for energies, which are extrapolated from a Gaussian smearing of 0.2 eV. Each energy had a search for lower electronic states. rev-vdW-DF2's also tested for a magnet, and the other methods have spin only where it found one. Wavenumbers are with the slab held still, so by the reduced mass the stretch of a bond to one of its atoms is too low, by up to about half where that atom is much the lighter. Reactants and products are each at their lowest found, and apart, from runs that aren't among those timed here. For a metal complex that any cycle doses, a whole silane, H2, O2, O3 and N2O, that is only among the forms in which it lands from the gas. Free molecules and solids were relaxed in rev-vdW-DF2 too, in cells and meshes of their own, and each method has one cutoff for them and the slab. Atoms count as bonded within 1.22 times the sum of their covalent radii plus 0.1 Å, and hollows of different stacking aren't told apart.", "search": "The learned potential PET-MAD began 18 scans and 40 guesses with the bonds half made, and refined the lowest, which it also tried at 24 other places. Another learned potential climbed from 32 copies of the lowest tops. DFT tried 3 of the lowest paths, and a lower one may exist. Moves between sites and conformers are taken to be faster than the step. One calculator jumped between all these structures, which is the likely cause of any warning on its trajectory's energy.", "known_errors": ["Against 15 barriers of small molecules on Ru, Rh, Ir and NiAl, derived from measurements (three are those of functionals that match molecular beams, one of them RPBE), the mean absolute error was 0.41 eV (46% of the mean size) in rev-vdW-DF2, 0.50 (55%) in r²SCAN+rVV10, 0.35 (39%) in optB88-vdW and 0.16 (18%) in RPBE. On average rev-vdW-DF2 put the 7 from the gas 0.56 eV (77%) too low, the 5 splittings on the surface 0.29 eV (31%) too low and the 3 recombinations 0.28 eV (22%) too high. In rev-vdW-DF2, 29 differences between them of over 0.2 eV (0.87 on average) were 58% off, and 86% had the right sign. So rev-vdW-DF2 missed our pass mark (0.2 eV and 25%, with differences under 50% off and 85% right in sign). RPBE met it. Trends between faces are barely tested. No measured case had a halogen, a precursor or a large ligand, or was on Mo or a silicide.", "A random 162 steps were searched again on PET-MAD alone, about three times as hard and from another seed. In rev-vdW-DF2 its top was over 0.1 eV lower (about 14% of a typical barrier) in 24, and that much higher in 11. Only 10 of the lower ones were converged saddles that lead to the products, and those were at most 0.5 eV lower.", "As a test of the program alone, VASP made r²SCAN+rVV10 single points on the same structures for 1099 steps of smaller fragments without spin. Its barriers differed from our DFT code's by a mean 0.004 eV (0.6% of their mean size), and by at most 0.03."], "outcome": "The top is a saddle that was converged on DFT's forces, with a negative curvature along its mode. DFT relaxations from its two sides gave the structures before and after it. Those could stop at 0.05 eV/Å, so either may be a shelf and no true minimum.", "top_above_the_reactants_eV": {"rev-vdW-DF2": 0.35, "r²SCAN+rVV10": 0.5, "optB88-vdW": 0.4, "RPBE": 0.62, "range": "0.27 eV, 58% of their mean size (0.15 eV without RPBE)"}, "top_above_the_free_molecule_eV": {"rev-vdW-DF2": -0.12, "r²SCAN+rVV10": 0.01, "optB88-vdW": -0.2, "RPBE": 0.88, "range": "1.08 eV, 357% of their mean size (0.21 eV without RPBE)", "signs": "differ, but only by RPBE's"}, "reaction_energy_eV": {"rev-vdW-DF2": -1.08, "r²SCAN+rVV10": -0.95, "optB88-vdW": -0.99, "RPBE": -0.58, "range": "0.50 eV, 56% of their mean size (0.13 eV without RPBE)", "signs": "agree"}, "rates": {"about": "By transition-state theory, at kT/h over the highest in free energy of the top and the two sides, with no tunnelling, diffusion or count of equivalent paths. Where two fragments meet, a constant is per site, and is to be multiplied by both coverages. The adsorbate's atoms vibrate harmonically on a rigid slab, with imaginary modes and those under 50 cm⁻¹ raised to that, which understates the entropy of what is loosely bound.", "°C": [200, 300, 400], "forward": {"rev-vdW-DF2_zero_point_change_to_the_top_eV": -0.02, "rev-vdW-DF2_prefactor_over_the_top_at_300_°C_per_s": "3.9e+12", "log10_rate_constant_per_s": {"rev-vdW-DF2": [9.1, 9.7, 10.2], "r²SCAN+rVV10": [7.5, 8.4, 9.1], "optB88-vdW": [8.5, 9.3, 9.8], "RPBE": [6.2, 7.3, 8.1], "range": [2.9, 2.4, 2.1], "range_without_RPBE": [1.6, 1.3, 1.1]}}, "backward": {"rev-vdW-DF2_zero_point_change_to_the_top_eV": 0.0, "rev-vdW-DF2_prefactor_over_the_top_at_300_°C_per_s": "1.8e+12", "log10_rate_constant_per_s": {"rev-vdW-DF2": [-3.1, -0.4, 1.5], "r²SCAN+rVV10": [-3.2, -0.5, 1.4], "optB88-vdW": [-2.6, 0.0, 1.8], "RPBE": [-0.6, 1.7, 3.3], "range": [2.6, 2.2, 1.9], "range_without_RPBE": [0.6, 0.5, 0.4]}}, "from_the_gas": {"about": "Of an ideal gas that is trapped at every collision, and then either leaves or takes this step, on 15 sites a nm².", "collisions_per_site_and_s_at_10_Pa": [4300.0, 3900.0, 3600.0], "log10_chance_per_collision": {"rev-vdW-DF2": [-3.1, -3.1, -3.1], "r²SCAN+rVV10": [-4.6, -4.3, -4.2], "optB88-vdW": [-2.3, -2.5, -2.6], "RPBE": [-13.8, -11.9, -10.6], "range": [11.5, 9.4, 8.0], "range_without_RPBE": [2.3, 1.8, 1.6]}}}, "in_rev-vdW-DF2": {"apart": {"SiBr4*": "no bond to the slab", "Br*": "Br to 1 Si and 1 Ti", "SiBr3*": "Si to 1 Si and 1 Ti"}, "along_the_path": {"before": {"eV_against_the_top_on_the_structures_mesh": -0.3, "parting_Br1–Si2_Å": 2.22, "bonded": "no bond to the slab"}, "top": {"eV_against_the_top_on_the_structures_mesh": 0.0, "parting_Br1–Si2_Å": 2.46, "bonded": "Br to 1 Ti"}, "after": {"eV_against_the_top_on_the_structures_mesh": -1.01, "parting_Br1–Si2_Å": 3.81, "bonded": "Br to 1 Si and 1 Ti; Si to 1 Si; Br to 1 Ti"}}, "at_the_top": {"bonds_to_the_slab_Å": {"Br1–Ti(s)": [2.75]}, "own_bonds_Å": {"Br1–Si2": 2.46, "Si2–Br3": 2.25, "Si2–Br4": 2.26, "Si2–Br5": 2.25}, "bader_charge_e": -0.34, "bader_charges_e": {"Br1": -0.49, "Si2": 1.98, "Br3": -0.61, "Br4": -0.61, "Br5": -0.61}, "work_function_eV": {"clean": 4.68, "with_it": 5.01}, "d_band_centre_of_the_bonded_atoms_when_clean_eV": 1.13, "largest_move_of_a_slab_atom_Å": 0.13, "wavenumbers_cm-1": "60i 11 16 30 43 47 72 81 95 115 133 159 338 388 424", "structure_Å": "Br1 0.00 0.00 1.86; Si2 1.21 1.84 2.95; Br3 0.27 3.89 2.96; Br4 3.46 1.86 2.85; Br5 0.81 1.09 5.04; Ti(s) 0.08 0.12 -0.88"}}, "notes": ["SiBr4* is taken as it lands from the gas, with no full bond from its Si to the slab. A form with one may be much lower, and may be the one in which it lands on another face.", "In RPBE the reactant lies above the free molecule at this structure, so that method's rates here mean little."], "run_times": ["a search for a fragment's poses with the learned potential PET-MAD (77 atoms): 412 s on 16 vCPUs (AMD EPYC).", "a search for a step's saddles with the learned potential PET-MAD (77 atoms): 1,315 s on 16 vCPUs (AMD EPYC).", "rev-vdW-DF2 search for a saddle and its ends in our DFT code, with the learned potential PET-MAD choosing the steps, 2 runs (77 atoms): 403 to 659 s each on 16 vCPUs (AMD EPYC).", "rev-vdW-DF2 relaxation of a slab in our DFT code (72 atoms): 25 s on 16 vCPUs (AMD EPYC).", "rev-vdW-DF2 single point on a slab in our DFT code, with a search for lower electronic states, 3 runs (72 to 77 atoms): 14 to 272 s each on 16 vCPUs (AMD EPYC).", "r²SCAN+rVV10 single point on a slab in our DFT code, with a search for lower electronic states, 2 runs (72 to 77 atoms): 85 to 219 s each on 16 vCPUs (AMD EPYC, Intel Xeon).", "optB88-vdW single point on a slab in our DFT code, with a search for lower electronic states, 2 runs (72 to 77 atoms): 27 to 46 s each on 16 vCPUs (AMD EPYC).", "RPBE single point on a slab in our DFT code, with a search for lower electronic states, 2 runs (72 to 77 atoms): 19 to 38 s each on 16 vCPUs (AMD EPYC).", "searches for saddles and their ends with a learned potential, and not DFT (77 atoms): 7 s on one shared H100.", "rev-vdW-DF2 force constants of an adsorbate by finite differences in our DFT code (77 atoms): 406 s on 16 vCPUs (AMD EPYC)."]}